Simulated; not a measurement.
{"formula": "CaYZn4", "space_group": "Immm", "property": "optical response and colour of a metal", "method": {"name": "r²SCAN", "program": "dft", "known_error": "In our tests on 21 metals, its reflectance near 633 nm missed the measured one by 4 percentage points in the median, but by 19 to 28 in copper, TiN and AuAl₂, and in an earlier test by 38 in VN."}, "notes": ["The spectrum is that of independent particles, without local fields or spin–orbit coupling. The free electrons' damping isn't calculated, but taken as 0.1 eV. The transitions between bands are smeared by 0.1 eV, and their lifetimes, which would smooth peaks and dips, are left out.", "A reflectance is a flat surface's at normal incidence, and the colour is that of its mirror reflection in daylight. They and ε are means over polarisations. The film is free-standing and has that mean ε, and the sunlight is AM1.5G. The sphere is far smaller than the wavelength, and a value for a range is a mean over photon energy.", "The lowest plasmon is taken as the first energy at which ε₁ rises through zero with an ε₂ under 2, or under 5 if that zero is sharp. The strongest peak of energy loss can lie far higher. Over 8 eV ε₁ often grazes zero, so the plasmon can be many eV wide, and another zero could have counted. Its energy hasn't been tested against measurement."], "values": {"unscreened_plasma_energy_of_free_electrons_eV": 4.74, "least_unscreened_plasma_energy_over_polarisations_eV": 4.3, "polarisation_of_plasmon_and_onset": "along a", "lowest_plasmon_eV": 12.44, "interband_onset_eV": null, "reflectance_percent": {"450 nm": 51, "550 nm": 67, "633 nm": 71, "650 nm": 73}, "permittivity_at_633_nm": {"ε1": -9.9, "ε2": 8.2}, "interband_ε2": {"0.5 eV": 87, "0.75 eV": 77, "1 eV": 36, "1.25 eV": 21, "1.5 eV": 15, "2 eV": 7.9, "3 eV": 4.2, "5 eV": 7.5}, "plasmonic_quality_−ε1/ε2_at_633_nm": 1.2, "colour_CIELAB": {"L*": 85, "a*": -4, "b*": 13, "C*": 13}, "sunlight_absorbed_by_an_opaque_piece_percent": 29, "daylight_through_a_10_nm_film_percent": 43, "width_of_hyperbolic_range_eV": 0.0, "absorption_of_a_small_sphere_in_water_um2_per_um3": {"400 to 700 nm": 39, "700 to 1350 nm": 4.0}, "mean_interband_ε2_from_800_to_2500_nm": 46}, "structure": {"cell": {"a": 4.431, "b": 7.263, "c": 7.659}, "sites": [["Ca", "2a", 0, 0, 0], ["Y", "2d", 0.5, 0, 0.5], ["Zn", "8l", 0, 0.2379, 0.3326]], "relaxed_in": "r²SCAN", "starting_structure": "a calculated one from the Alexandria database"}, "ground_state": {"method": "r²SCAN", "program": "dft", "energy_above_hull_meV_per_atom": 18, "magnetic_order": "none"}, "notes_on_the_results": {"notes": ["The free electrons' plasma energy is 4.74 eV (5.1 along a, 4.8 along b and 4.3 along c). The plasmon is given for light polarised along a, where the crystal conducts best. That polarisation's ε₁ first rises through zero at 3.08 eV, but with an ε₂ of 3.8 that is too damped to count as a plasmon. With such a loss a zero counts only if its width is under a fifth of its energy, and this one's width is 1.02 eV. The lowest zero that is sharp, or has little loss, is the plasmon at 12.44 eV. By axis, the lowest plasmons are: none under 8 eV (a zero at 3.08 eV is too damped) along a, 7.15 eV (a zero at 5.80 eV is too damped) along b and none under 8 eV (a zero at 3.17 eV is too damped) along c.", "Up to 8 eV, the mean ε₂ of the transitions between bands has a local peak of 11 at 4.4 eV. For light polarised along a, the ε₂ of the transitions between bands is already over 1 at 0.3 eV, the lowest energy that is looked at, so no onset is given. A clear window, in which it stays under 1 just above the plasmon, is looked for only where the plasmon lies under 5 eV.", "At 633 nm, by axis, ε is −10 + 5.9i along a, −6.1 + 12i along b and −13 + 6.9i along c. Depending on the polarisation, it reflects 75% along a, 58% along b and 80% along c, a contrast of 21 points by the unrounded values.", "Between 0.5 and 5 eV, a small sphere of it in water absorbs with its most prominent peak at 2.74 eV, where its cross-section for each volume is 66 μm² per μm³ and ε is −3.2 + 3.4i for the polarisation that absorbs most. The sphere's plasmon needs ε₁ near −3.5 and a small ε₂.", "From 3.08 eV to 4.47 eV, ε₁ is negative for one polarisation and positive for another, and that is the widest of several such stretches. But to count as hyperbolic it has to be larger in size than ε₂ in both, and no such range is 0.05 eV wide. Within that stretch it comes nearest at 3.28 eV, where ε is 1.6 + 4.1i along a, −2.2 + 5.7i along b and 0.87 + 2.9i along c."]}, "run_times": {"this_property": ["r²SCAN single point with independent-particle optics (6 atoms, 500 k-points, 250-point k-mesh for the optics, 82 bands, k·p interpolation between the k-points): 61 s on 4 vCPUs (Intel Xeon 6975P-C)."]}}